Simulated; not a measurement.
{"formula": "MgAuZn4", "space_group": "F-43m", "property": "optical response and colour of a metal", "method": {"name": "r²SCAN", "program": "dft", "known_error": "In our tests on 21 metals, its reflectance near 633 nm missed the measured one by 4 percentage points in the median, but by 19 to 28 in copper, TiN and AuAl₂, and in an earlier test by 38 in VN."}, "notes": ["The spectrum is that of independent particles, without local fields or spin–orbit coupling. The free electrons' damping isn't calculated, but taken as 0.1 eV. The transitions between bands are smeared by 0.1 eV, and their lifetimes, which would smooth peaks and dips, are left out.", "A reflectance is a flat surface's at normal incidence, and the colour is that of its mirror reflection in daylight. They and ε are means over polarisations. The film is free-standing and has that mean ε, and the sunlight is AM1.5G. The sphere is far smaller than the wavelength, and a value for a range is a mean over photon energy.", "The lowest plasmon is taken as the first energy at which ε₁ rises through zero with an ε₂ under 2, or under 5 if that zero is sharp. The strongest peak of energy loss can lie far higher. Over 8 eV ε₁ often grazes zero, so the plasmon can be many eV wide, and another zero could have counted. Its energy hasn't been tested against measurement."], "structure": {"cell": {"a": 7.145}, "sites": [["Mg", "4a", 0, 0, 0], ["Au", "4c", 0.25, 0.25, 0.25], ["Zn", "16e", 0.6249, 0.6249, 0.6249]], "relaxed_in": "r²SCAN", "starting_structure": "a calculated one from the Alexandria database"}, "values": {"unscreened_plasma_energy_of_free_electrons_eV": 5.76, "lowest_plasmon_eV": 12.29, "interband_onset_eV": null, "reflectance_percent": {"450 nm": 75, "550 nm": 72, "633 nm": 72, "650 nm": 72}, "permittivity_at_633_nm": {"ε1": -17, "ε2": 45}, "interband_ε2": {"0.5 eV": 23, "0.75 eV": 19, "1 eV": 34, "1.25 eV": 43, "1.5 eV": 48, "2 eV": 42, "3 eV": 15, "5 eV": 3.0}, "plasmonic_quality_−ε1/ε2_at_633_nm": 0.37, "colour_CIELAB": {"L*": 88, "a*": 0, "b*": -3, "C*": 3}, "sunlight_absorbed_by_an_opaque_piece_percent": 31, "daylight_through_a_10_nm_film_percent": 9, "absorption_of_a_small_sphere_in_water_um2_per_um3": {"400 to 700 nm": 7.3, "700 to 1350 nm": 2.6}, "mean_interband_ε2_from_800_to_2500_nm": 33}, "ground_state": {"method": "r²SCAN", "program": "dft", "energy_above_hull_meV_per_atom": 49, "magnetic_order": "none"}, "notes_on_the_results": {"notes": ["The mean ε₁ first rises through zero at 0.83 eV, but with an ε₂ of 26 that is too damped to count as a plasmon. The lowest zero that is sharp, or has little loss, is the plasmon at 12.29 eV.", "Up to 8 eV, the mean ε₂ of the transitions between bands has a local peak of 61 at 1.7 eV. It is already over 1 at 0.3 eV, the lowest energy that is looked at, so no onset is given. A clear window, in which it stays under 1 just above the plasmon, is looked for only where the plasmon lies under 5 eV.", "The absorption of a small sphere of it in water has no strong, clear peak between 0.5 and 5 eV, but rises to 130 μm² per μm³ by 5 eV. The sphere's plasmon needs ε₁ near −3.5 and a small ε₂."]}, "run_times": {"this_property": ["r²SCAN single point with independent-particle optics (6 atoms, 9×9×9 k-mesh, 69 bands, k·p interpolation between the k-points): 37 s on 4 vCPUs (AMD EPYC)."]}}